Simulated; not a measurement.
{"formula": "ZnSe2O5", "space_group": "Pbcn", "property": "Raman spectrum", "method": {"name": "harmonic modes at Γ, from force constants, Born charges and Raman tensors by perturbation theory in r²SCAN, with Placzek's formula for a powder's areas at 532 nm and 300 K, off resonance", "program": "The DFT code, with our own scripts for the modes, their symmetries and their areas", "known_error": "In our tests on 40 insulators, half of 110 measured Raman lines were met within 1.4%, and nine in ten within 7%; the line of largest area was the one that is measured strongest in 8 of 10 crystals (whose spectra we took from memory), and no efficiency was set against a measured one."}, "notes": ["Strongest means of largest area. Widths aren't calculated, and a narrow line may stand taller.", "Only a few kinds of bond are examined in naming a mode's motion, so it may also stretch others.", "The remaining notes are on the crystal's structure and ground state.", "The gap in r²SCAN is typically 20 to 30% too narrow, by our tests."], "values": {"lines_allowed_by_symmetry": 48, "strongest_line_cm-1": 843, "strongest_line_percent_of_area": 27, "strongest_line_efficiency_1e-9_per_cm_per_sr": 690, "total_efficiency_1e-9_per_cm_per_sr": 2600, "lines": [{"frequency_cm-1": 51, "symmetry": "B1g", "area_percent_of_strongest": "<1", "kinetic_energy_and_motion": "Se 60%, O 28%; shifts Se₂O₅ groups"}, {"frequency_cm-1": 66, "symmetry": "B3g", "area_percent_of_strongest": 7, "kinetic_energy_and_motion": "Se 63%, O 20%, Zn 17%"}, {"frequency_cm-1": 91, "symmetry": "B3g", "area_percent_of_strongest": 11, "kinetic_energy_and_motion": "Se 52%, O 28%, Zn 20%; shifts Se₂O₅ groups"}, {"frequency_cm-1": 98, "symmetry": "Ag", "area_percent_of_strongest": 5, "kinetic_energy_and_motion": "O 36%, Se 32%, Zn 32%"}, {"frequency_cm-1": 109, "symmetry": "B3g", "area_percent_of_strongest": "<1", "kinetic_energy_and_motion": "Se 41%, O 36%, Zn 23%"}, {"frequency_cm-1": 110, "symmetry": "B1g", "area_percent_of_strongest": 2, "kinetic_energy_and_motion": "O 55%, Zn 31%"}, {"frequency_cm-1": 116, "symmetry": "B2g", "area_percent_of_strongest": "<1", "kinetic_energy_and_motion": "Se 48%, Zn 34%, O 17%"}, {"frequency_cm-1": 119, "symmetry": "Ag", "area_percent_of_strongest": 2, "kinetic_energy_and_motion": "Se 58%, O 38%; turns Se₂O₅ groups"}, {"frequency_cm-1": 122, "symmetry": "B1g", "area_percent_of_strongest": "<1", "kinetic_energy_and_motion": "O 49%, Se 30%, Zn 21%"}, {"frequency_cm-1": 137, "symmetry": "B2g", "area_percent_of_strongest": 10, "kinetic_energy_and_motion": "Se 53%, O 34%"}, {"frequency_cm-1": 142, "symmetry": "B1g", "area_percent_of_strongest": "<1", "kinetic_energy_and_motion": "O 39%, Se 31%, Zn 30%"}, {"frequency_cm-1": 148, "symmetry": "Ag", "area_percent_of_strongest": 3, "kinetic_energy_and_motion": "Zn 50%, O 34%, Se 16%"}, {"frequency_cm-1": 156, "symmetry": "B3g", "area_percent_of_strongest": 16, "kinetic_energy_and_motion": "O 60%, Se 31%; bends Se₂O₅ groups"}, {"frequency_cm-1": 160, "symmetry": "B1g", "area_percent_of_strongest": 5, "kinetic_energy_and_motion": "Se 59%, O 25%, Zn 16%"}, {"frequency_cm-1": 161, "symmetry": "B3g", "area_percent_of_strongest": 22, "kinetic_energy_and_motion": "O 37%, Zn 35%, Se 28%"}, {"frequency_cm-1": 170, "symmetry": "B2g", "area_percent_of_strongest": "<1", "kinetic_energy_and_motion": "Zn 41%, Se 37%, O 22%"}, {"frequency_cm-1": 180, "symmetry": "B2g", "area_percent_of_strongest": 7, "kinetic_energy_and_motion": "O 80%, Se 19%; bends Se₂O₅ groups"}, {"frequency_cm-1": 183, "symmetry": "B1g", "area_percent_of_strongest": 2, "kinetic_energy_and_motion": "O 60%, Zn 28%"}, {"frequency_cm-1": 192, "symmetry": "B3g", "area_percent_of_strongest": 2, "kinetic_energy_and_motion": "O 76%; turns Se₂O₅ groups"}, {"frequency_cm-1": 195, "symmetry": "Ag", "area_percent_of_strongest": 3, "kinetic_energy_and_motion": "Se 49%, O 39%"}, {"frequency_cm-1": 211, "symmetry": "B3g", "area_percent_of_strongest": "<1", "kinetic_energy_and_motion": "Zn 73%, O 23%"}, {"frequency_cm-1": 217, "symmetry": "B2g", "area_percent_of_strongest": "<1", "kinetic_energy_and_motion": "O 59%, Se 33%; bends Se₂O₅ groups"}, {"frequency_cm-1": 235, "symmetry": "B1g", "area_percent_of_strongest": "<1", "kinetic_energy_and_motion": "Zn 55%, Se 29%, O 17%; stretches Zn–O"}, {"frequency_cm-1": 236, "symmetry": "Ag", "area_percent_of_strongest": 15, "kinetic_energy_and_motion": "O 59%, Se 39%; bends Se₂O₅ groups"}, {"frequency_cm-1": 273, "symmetry": "B1g", "area_percent_of_strongest": "<1", "kinetic_energy_and_motion": "O 89%; bends Se₂O₅ groups"}, {"frequency_cm-1": 289, "symmetry": "B3g", "area_percent_of_strongest": 5, "kinetic_energy_and_motion": "O 85%; bends Se₂O₅ groups"}, {"frequency_cm-1": 303, "symmetry": "Ag", "area_percent_of_strongest": 36, "kinetic_energy_and_motion": "O 72%, Se 28%; bends Se₂O₅ groups"}, {"frequency_cm-1": 313, "symmetry": "B2g", "area_percent_of_strongest": 11, "kinetic_energy_and_motion": "O 59%, Se 39%; bends Se₂O₅ groups"}, {"frequency_cm-1": 358, "symmetry": "Ag", "area_percent_of_strongest": 2, "kinetic_energy_and_motion": "O 81%, Se 19%; bends Se₂O₅ groups"}, {"frequency_cm-1": 372, "symmetry": "B3g", "area_percent_of_strongest": 7, "kinetic_energy_and_motion": "O 79%, Se 17%; bends Se₂O₅ groups"}, {"frequency_cm-1": 380, "symmetry": "B1g", "area_percent_of_strongest": 4, "kinetic_energy_and_motion": "O 91%; bends Se₂O₅ groups"}, {"frequency_cm-1": 409, "symmetry": "B2g", "area_percent_of_strongest": "<1", "kinetic_energy_and_motion": "O 88%; bends Se₂O₅ groups"}, {"frequency_cm-1": 435, "symmetry": "Ag", "area_percent_of_strongest": 3, "kinetic_energy_and_motion": "O 85%; bends Se₂O₅ groups"}, {"frequency_cm-1": 438, "symmetry": "B2g", "area_percent_of_strongest": 3, "kinetic_energy_and_motion": "O 86%; bends Se₂O₅ groups"}, {"frequency_cm-1": 445, "symmetry": "B3g", "area_percent_of_strongest": 4, "kinetic_energy_and_motion": "O 89%; bends Se₂O₅ groups"}, {"frequency_cm-1": 447, "symmetry": "B1g", "area_percent_of_strongest": "<1", "kinetic_energy_and_motion": "O 86%; bends Se₂O₅ groups"}, {"frequency_cm-1": 500, "symmetry": "Ag", "area_percent_of_strongest": 34, "kinetic_energy_and_motion": "O 85%, Se 15%; stretches Se–O symmetrically"}, {"frequency_cm-1": 501, "symmetry": "B2g", "area_percent_of_strongest": "<1", "kinetic_energy_and_motion": "O 83%, Se 17%; stretches Se–O symmetrically"}, {"frequency_cm-1": 516, "symmetry": "B3g", "area_percent_of_strongest": 8, "kinetic_energy_and_motion": "O 94%; stretches Se–O antisymmetrically"}, {"frequency_cm-1": 541, "symmetry": "B1g", "area_percent_of_strongest": 2, "kinetic_energy_and_motion": "O 89%; stretches Se–O antisymmetrically"}, {"frequency_cm-1": 731, "symmetry": "B3g", "area_percent_of_strongest": 5, "kinetic_energy_and_motion": "O 83%, Se 17%; stretches Se–O antisymmetrically"}, {"frequency_cm-1": 762, "symmetry": "Ag", "area_percent_of_strongest": 9, "kinetic_energy_and_motion": "O 82%, Se 18%; stretches Se–O antisymmetrically"}, {"frequency_cm-1": 774, "symmetry": "B1g", "area_percent_of_strongest": 12, "kinetic_energy_and_motion": "O 84%, Se 16%; stretches Se–O antisymmetrically"}, {"frequency_cm-1": 809, "symmetry": "B1g", "area_percent_of_strongest": "<1", "kinetic_energy_and_motion": "O 89%; stretches Se–O symmetrically"}, {"frequency_cm-1": 832, "symmetry": "B2g", "area_percent_of_strongest": 4, "kinetic_energy_and_motion": "O 88%; stretches Se–O"}, {"frequency_cm-1": 843, "symmetry": "Ag", "area_percent_of_strongest": 100, "kinetic_energy_and_motion": "O 89%; stretches Se–O symmetrically"}, {"frequency_cm-1": 843, "symmetry": "B3g", "area_percent_of_strongest": 2, "kinetic_energy_and_motion": "O 90%; stretches Se–O"}, {"frequency_cm-1": 895, "symmetry": "B2g", "area_percent_of_strongest": "<1", "kinetic_energy_and_motion": "O 84%, Se 16%; stretches Se–O"}], "optical_modes_by_where_symmetry_allows_them": {"Raman": "11Ag + 13B1g + 11B2g + 13B3g", "infrared": "12B1u + 10B2u + 12B3u", "neither Raman nor infrared": "11Au"}, "mean_electronic_permittivity": 3.88}, "structure": {"cell": {"a": 6.801, "b": 10.436, "c": 6.055}, "sites": [["Zn", "4c", 0, 0.0597, 0.25], ["Se", "8d", 0.1319, 0.3453, 0.0296], ["O", "4c", 0, 0.4309, 0.25], ["O", "8d", 0.1579, 0.0668, 0.5448], ["O", "8d", 0.1951, 0.2097, 0.1569]], "relaxed_in": "r²SCAN", "starting_structure": "a calculated one from the Materials Project"}, "ground_state": {"method": "r²SCAN", "program": "dft", "energy_above_hull_meV_per_atom": 0, "magnetic_order": "none"}, "notes_on_the_results": {"notes": ["In the vibration at 843 cm⁻¹, with the largest move of an atom taken as 0.1 Å, the first-order changes of length include 0.00 to +0.11 Å for Se–O (1.67 to 1.84 Å long, and changing most at 1.70) and −0.08 to −0.04 Å for Zn–O (2.08 to 2.13 Å long, and changing most at 2.11).", "For the three strongest lines, the sites with at least 15% of the kinetic energy are: O2 (52%) and O3 (37%) in the Ag line at 843 cm⁻¹; O2 (44%), Se (28%) and O3 (27%) in the Ag line at 303 cm⁻¹; O1 (68%) and Se (15%) in the Ag line at 500 cm⁻¹. An element's sites are numbered in the structure's order.", "A separate calculation of its harmonic spectrum, by frozen waves, found no imaginary mode at its own wavevectors."]}, "run_times": {"this_property": ["r²SCAN DFPT Γ-point phonons, permittivity and Born charges with their ground state (32 atoms, 24 k-points, further k-points of its own for the field's response): 1.7 min on 16 vCPUs (AMD EPYC).", "r²SCAN DFPT Raman tensors and χ⁽²⁾ with their ground state (32 atoms, 18 k-points, 48-point k-mesh for the density and further k-points of its own for the field's response): 2.0 min on 16 vCPUs (AMD EPYC).", "Together these used 59 vCPU-minutes."]}}